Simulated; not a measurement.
{"formula": "BiMn2O5", "space_group": "Pbam", "property": "the elastic constants, and the bulk, shear and Young's moduli", "method": {"name": "small strains, starting from the crystal as relaxed in vdW-DF3-opt2", "program": "VASP 6.6.1", "run_in": "vdW-DF3-opt2", "as_run": ["VASP strained the relaxed crystal, in vdW-DF3-opt2."], "by_quantity": ["bulk modulus: vdW-DF3-opt2, Hill's mean"], "in_general": "The cell is strained slightly along each independent direction, its atoms are relaxed, and the elastic constants are read from the stresses, in the ground state's own method and magnetic order. The moduli are Hill's means for a dense polycrystal at 0 K. They say how a perfect crystal gives at first, and nothing of when it yields or breaks. Our DFT code, VASP or ABINIT gives the forces and stresses, and our own scripts fit the constants to them. Outside our DFT code they also relax the atoms, and they correct VASP's stress for its cutoff."}, "notes": ["VASP strained the relaxed crystal, in vdW-DF3-opt2."], "structure": {"cell": {"a": 7.473, "b": 8.585, "c": 5.723}, "sites": [["Bi", "4g", 0.1509, 0.3306, 0], ["Mn", "4e", 0, 0, 0.2603], ["Mn", "4h", 0.0981, 0.6473, 0.5], ["O", "4f", 0, 0.5, 0.285], ["O", "4g", 0.156, 0.0531, 0], ["O", "4h", 0.1497, 0.0704, 0.5], ["O", "8i", 0.1076, 0.7972, 0.255]], "relaxed_in": "vdW-DF3-opt2", "starting_structure": "a measured one from the Crystallography Open Database"}, "values": {"bulk_modulus_in_GPa": 152, "shear_modulus_in_GPa": 73, "Young's_modulus_in_GPa": 189}, "notes_on_the_results": {"notes": ["Elastic constants in GPa (atoms relaxed under strains of about 1%, x along a and y in the plane of a and b): C₁₁ = 177, C₁₂ = 109, C₁₃ = 98.8, C₂₂ = 308, C₂₃ = 120, C₃₃ = 279, C₄₄ = 81.4, C₅₅ = 75.5, C₆₆ = 69.2.", "A polycrystal, by Hill's mean: bulk modulus 152 GPa, shear modulus 73.0 GPa, Young's modulus 189 GPa, Poisson's ratio 0.29."]}, "run_times": {"this_calculation": ["The learned potential PET-OMat, finite-difference Hessian to precondition DFT's relaxation, 7 runs (64 atoms): 23 to 30 s each on 4 vCPUs (AMD EPYC), summing to 3.2 min.", "VASP, vdW-DF3-opt2 relaxation in a fixed cell for the elastic constants, 7 runs (64 atoms, 105 k-points, spin-polarised): from 3.4 h (3 steps) to 8.8 h (5 steps) on 32 vCPUs (AMD EPYC), summing to 44 h.", "Together these used 1403 vCPU-hours."]}}